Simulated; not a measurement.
{"formula": "LaMg2GaN", "space_group": "Cmcm", "property": "Bader charges", "method": {"name": "r²SCAN, with Bader's analysis of the density", "program": "our DFT code", "known_error": "In our tests on over 100 crystals, our DFT code's and VASP's mean charges of an element differed by 0.01 e in the median, and by about 0.3 e at most, in perchlorates, where our DFT code's match a calculation with all the electrons."}, "notes": ["A Bader charge is not an oxidation state: in a salt it's usually smaller, and in an alloy it also counts how the atoms share the space.", "Our own script averages the atoms' charges, and gives any maximum of the density on a bond between two like atoms of a non-metal or metalloid to those atoms.", "Electrons between the atoms, as in an electride, count as an atom's unless the density has a maximum there."], "structure": {"cell": {"a": 3.694, "b": 13.14, "c": 7.853}, "sites": [["La", "4c", 0, 0.4682, 0.25], ["Mg", "8f", 0, 0.1543, 0.0477], ["Ga", "4c", 0, 0.7443, 0.25], ["N", "4a", 0, 0, 0]], "relaxed_in": "r²SCAN", "starting_structure": "a calculated one from the Alexandria database"}, "values": {"mean_charges_e": {"La": 1.67, "Mg": 1.53, "Ga": -2.63, "N": -2.11}, "mean_basin_volumes_Å3": {"La": 22.3, "Mg": 6.6, "Ga": 40.5, "N": 19.4}}, "ground_state": {"method": "r²SCAN", "program": "our DFT code", "energy_above_hull_meV_per_atom": 84, "magnetic_order": "none"}, "run_times": {"this_property": ["Our DFT code, r²SCAN single point with Bader charges (10 atoms, 540 k-points): 39 s on 4 vCPUs (Intel Xeon)."]}}